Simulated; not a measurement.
{"formula": "P4O10", "space_group": "R3c", "property": "relaxed structure and ground state", "method": {"name": "PBE", "program": "VASP 6.6.1", "in_general": "The crystal is relaxed with density functional theory in VASP, a plane-wave PAW code, using PBE, a GGA functional, with spin. DFT starts from a learned potential's guess (PET-MAD or PET-OMat) where that lies near the starting structure, and from the starting structure too where the guess goes far. A few collinear magnetic orders are tried wherever a moment survives, and the relaxation keeps the starting symmetry unless such an order lowers it. All this is at 0 K, for perfectly ordered crystals, without zero-point energy, spin–orbit coupling, a Hubbard U or long-range dispersion forces. VASP gives the energies, forces and stresses, and our own optimiser moves the atoms and the cell, with the stress corrected for the finite cutoff."}, "notes": ["Its formula, as written here, counts as 2 formula units."], "caution": "Some of these results are doubtful; see the notes after them.", "values": {"volume_Å3_per_atom": 19.46, "density_g_per_cm3": 1.73, "formation_energy_eV_per_atom": -1.933, "band_gap_eV": 5.61, "least_direct_gap_eV": 5.61, "magnetic_order": "none"}, "structure": {"cell": {"a": 11.55, "c": 14.149}, "sites": [["P", "6a", 0, 0, 0], ["P", "18b", 0.0758, 0.1635, 0.1636], ["O", "6a", 0, 0, 0.3975], ["O", "18b", 0.0677, 0.1457, 0.0498], ["O", "18b", 0.1391, 0.3001, 0.1978], ["O", "18b", 0.1457, 0.0676, 0.6956]], "relaxed_in": "PBE", "starting_structure": "a measured one from the Crystallography Open Database", "before_relaxation": {"space_group": "R3c", "cell": {"a": 10.229, "c": 13.526}, "sites": [["P", "6a", 0, 0, 0], ["P", "18b", 0.0152, 0.1641, 0.1688], ["O", "6a", 0, 0, 0.3883], ["O", "18b", 0.0169, 0.1468, 0.0515], ["O", "18b", 0.0275, 0.2974, 0.207], ["O", "18b", 0.1417, 0.0169, 0.7004]]}}, "measured": ["The calculation began from the structure of COD 2310555 (Cruickshank, Acta Crystallographica 17, 677, 1964)."], "notes_on_the_results": {"notes": ["Relaxed P₄O₁₀ (its formula unit is taken as P₂O₅): space group R3c, 28 atoms in the primitive cell, 19.46 Å³ per atom, 1.73 g/cm³", "Neighbours: P1 has 4 O (1 at 1.45 and 3 at 1.62 Å). P2 has 4 O (1 at 1.45 and 3 at 1.62 Å). O1 has 1 P at 1.45 Å. O2 has 2 P at 1.62 Å (122° apart). O3 has 1 P at 1.45 Å. O4 has 2 P at 1.62 Å (122° apart).", "The strongest bonds, judged by their lengths, form separate P₄O₁₀ groups, and the shortest contact between those is O–O at 3.20 Å.", "DFT ends in this structure both from the starting structure and from a learned potential's guess.", "Formation energy: −1.933 eV per atom, from black P (space group Cmce; measured enthalpies usually start from red P or else from white P, which lies higher) and O₂ molecules.", "Magnetism: no moments survive from a start with parallel spins.", "Band gap (PBE): 5.61 eV, direct, at Γ."], "on_the_method": {"caveats": ["Its layers, chains or molecules are all but unbound in this functional, so its volume probably depends on where the relaxation stopped."]}}, "run_times": {"this_calculation": ["VASP, PBE single point, 2 runs (28 atoms, 3×3×3 k-mesh, spin-polarised, light settings): 47 to 58 s each on 32 vCPUs.", "The learned potential PET-OMat, finite-difference Hessian to precondition DFT's relaxation, 5 runs (28 atoms): 9 to 11 s each on 4 vCPUs (Intel Xeon), summing to 49 s.", "VASP, PBE relaxation, 4 runs (28 atoms): from 1.9 min (3×3×3 k-mesh, 3 steps) to 15 min (3×3×3 k-mesh, 24 steps) on 32 vCPUs, summing to 25 min.", "VASP, PBE relaxation, unconverged (28 atoms, 3×3×3 k-mesh, 26 steps): 21 min on 32 vCPUs (AMD EPYC).", "VASP, PBE single point with band energies (28 atoms, 3×3×3 k-mesh, bands at 30 k-points): 1.9 min on 32 vCPUs (AMD EPYC).", "Together these used 27 vCPU-hours."]}}